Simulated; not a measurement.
{"formula": "CeNi(PO4)2", "space_group": "P-3m1", "property": "band gap", "method": {"name": "HSE06, without phonons or spin–orbit coupling", "program": "dft", "known_error": "In our tests on 44 magnetic insulators of 3d metals, HSE06 missed the measured gap, mostly an edge of absorption, by 0.7 eV on average, and was usually too wide."}, "notes": ["Whether the gap is direct is judged in the zone of the magnetic cell, which is twice as large as the crystal's primitive cell and folds its bands.", "The remaining notes are on the crystal's structure and ground state.", "r²SCAN+U can choose the wrong magnetic order, or give one to a crystal that really has none."], "values": {"band_gap_eV": 2.27, "gap_type": "indirect, but nearly direct", "least_direct_gap_eV": 2.28, "sizes_of_the_largest_moments_within_atomic_spheres_μB": {"Ni": 1.76}}, "structure": {"cell": {"a": 5.09, "c": 6.542}, "sites": [["Ce", "1a", 0, 0, 0], ["Ni", "1b", 0, 0, 0.5], ["P", "2d", "1/3", "2/3", 0.216], ["O", "2d", "1/3", "2/3", 0.9822], ["O", "6i", 0.1679, 0.8321, 0.2875]], "relaxed_in": "r²SCAN+U (U = 1 eV on Ce and 2.4 eV on Ni)", "starting_structure": "a calculated one from the Alexandria database"}, "ground_state": {"method": "r²SCAN+U", "program": "dft", "energy_above_hull_meV_per_atom": 50, "band_gap_eV": 1.12, "magnetic_order": "antiferromagnetic"}, "run_times": {"this_property": ["HSE06 single point with band energies (24 atoms, 24 k-points, bands at 5 k-points, spin-polarised): 4.2 min on 16 vCPUs (Intel Xeon)."]}}